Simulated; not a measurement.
{"film": "amorphous In–Ga–Zn oxide (In:Ga:Zn = 1:3:6)", "defect": "an oxygen vacancy", "method": "Plane-wave PAW DFT in VASP 6.6.1, with the potentials In_d, Ga_d_GW, Zn, O and H, at 450 eV, in a periodic amorphous cell of about 72 metal atoms, made self-consistent at the one k-point (¼, ¼, ¼). Each run begins with a rough one in PBEsol, which in a charged cell gives a BRMIX warning, as it starts from neutral atoms. Every run is a single point at a structure that r²SCAN relaxed in our DFT code, in a cell that a learned potential had quenched. A defect's structure is a minimum from a search about one site. It needn't be the lowest there, nor its charge the stable one. The cell has one defect for about 100 O, and a uniform background cancels any charge. Its O are matched to the perfect film's by the least movement, which also names any vacant site, and a distance from the defect is from the nearest of that site and its H. r²SCAN and LAK are meta-GGAs, and HSE06 is a screened hybrid. A shift is a core electron's binding energy, as XPS sees it, less its element's mean in the perfect cell. An initial-state shift has no hole, and is that of the depth of r²SCAN's 1s level, for the metals too. A shift with the hole comes from the cost in total energy of taking an electron from one atom's O 1s, In 3d, Ga 2p or Zn 2p shell and out of the cell, while the valence electrons relax, without spin, and the atoms and the other core electrons are held. That cost less the 1s level's depth is set against its mean over eight O, or two atoms of that metal, drawn at random from the perfect cell, and the difference is added to the initial-state shift. A defect's cell is aligned with the perfect one on the levels of the half of the atoms that lie furthest from the defect. The atoms described are any hydroxyl's O, the nearest metal to any H on metal and, where electrons are trapped, the nearby metal or pair of metals whose spheres gain most s electrons in r²SCAN. Beside an H, those must also match the metals that hold the electrons in our DFT code. If that leaves no O or no metal, the most changed one is added, which is that within 4 Å whose 1s level the defect moves most, up or down. In, Ga and Zn count as bonded to O within 2.65, 2.35 and 2.5 Å, and to H within 2.45, 2.2 and 2.25, and H to O within 1.3.", "film's_making": "The film is modelled by 8 cubic, periodic and stoichiometric cells of 154 atoms, with no surface and no hydrogen of their own. A learned potential cooled each from a melt, at 10 K/ps from 1,900 to 700 K, at no pressure. r²SCAN relaxed the cells to zero pressure, though a cube keeps a shear stress of about 1 GPa, and aged them: it put a vacancy (neutral, and +2) or a proton at each O, or a hydride beside each metal atom, relaxed, undid that and relaxed again, and kept any form that was over 0.04 eV lower with no O–O or metal–metal bond. A wider search can still find lower ones. A sputtered or ALD film isn't made so, and its structure may differ.", "known_errors": "An initial-state shift can have the wrong sign beside a defect: in our first 450 or so defects, r²SCAN's hole added 0.4 to 1.0 eV at a hydroxyl, and took 0.3 to 1.0 eV from a metal with trapped electrons, 0.2 ± 0.1 from a hydride's metal and 0.1 ± 0.2 from an O beside a vacancy. Beside a charged defect that was alone, with no free carriers, the shifts would be roughly 0.2 eV higher for each positive charge and lower for each negative one, which can be 100% of them, and that isn't added. The few drawn atoms leave the zero of the shifts with a hole unsure by about 0.04 eV, or 8% of a shift of 0.5 eV. In five defects' cells, a cutoff of 600 eV or four k-points moved r²SCAN's shifts by at most 0.01 eV, or 2% of their mean size. Between gases, such shifts were within about 5% of those of PySCF with all electrons, though each metal had only two or three gases. No larger cell was tried, and no second code has repeated a film.", "lab_check": "Against hydroxyls' measured O 1s shifts in eight crystalline hydroxides and oxyhydroxides, r²SCAN's were 14% (0.16 eV) off on average, mostly too small, which passes our bar of 25%. LAK's and HSE06's were 12% off. In amorphous InGaZnO₄, ZnGa₂O₄ and ZnAl₂O₄, seven separations of O 1s from a metal's line, less the same in that metal's own oxide, were 92% (0.23 eV) off in r²SCAN, which misses that bar, though the sources themselves scatter by 0.1 to 0.3 eV. The shifts of metal–metal bonds in GaSe and InSe had the right sign and were 33% too small, but are too few for a test. No shift at a vacancy or a hydride was checked.", "series": "XPS shifts: oxygen vacancies in amorphous In–Ga–Zn oxide (In:Ga:Zn = 1:3:6)", "cell": {"name": "cell 5, site 106", "atoms_with_no_defect": "In7 Ga21 Zn42 O84", "side_Å": 12.36, "film's_density_g/cm³": 5.44}, "charge": "0", "metals_about_the_vacant_site_in_the_perfect_film": "GaZn3", "atoms_within_4_Å_of_the_defect_or_described_below,_by_their_numbers_in_this_cell,_xyz_in_Å": "the vacant site: 0.00 0.00 0.00; Ga 24: -0.94 0.41 -0.94; Zn 28: -0.03 -1.73 -0.15; Zn 29: 0.39 0.35 1.77; O 110: 1.97 1.14 0.90; O 114: -1.80 1.70 0.10; Zn 67: 1.40 1.92 -0.90; O 92: -0.03 -1.79 1.87; O 118: -0.07 1.63 -2.20; O 147: -2.37 -0.35 -1.90; O 93: -1.31 -2.67 -1.50; O 129: -0.13 2.16 2.55; O 86: 2.96 -0.81 -1.37; Zn 51: -1.01 3.13 1.09; O 103: 1.19 -3.21 -0.78; In 3: 3.47 -0.29 0.62; O 79: 0.77 3.52 0.14; O 111: -2.40 -0.26 2.75; Ga 11: -0.95 -1.21 3.42; O 126: 0.47 -0.08 3.87; Zn 30: -3.17 -2.02 -1.31", "atoms": [{"line": "O 1s of atom 110", "is": "the most changed O within 4 Å", "neighbours_(and_how_many_O_each_metal_has)": "Zn at 1.97 Å (4 O), Zn at 2.04 Å (4 O), In at 2.09 Å (5 O), In at 2.33 Å (6 O)", "from_the_defect_Å": 2.45, "in_the_perfect_film": "Zn at 2.03 Å (4 O), In at 2.08 Å (5 O), Zn at 2.09 Å (5 O), In at 2.20 Å (6 O)", "moved_from_there_Å": 0.29, "initial-state_shift_in_r²SCAN_eV": 0.31, "of_which_the_change_from_the_perfect_film_eV": 0.39, "shift_with_the_hole_eV": {"r²SCAN": -0.02, "LAK": -0.04, "HSE06": -0.03}}, {"line": "Ga 2p of atom 24", "is": "a metal with a share of the trapped electrons", "neighbours": "O at 1.86, 1.87 and 1.96 Å; nearest metal Zn at 2.46 Å", "from_the_defect_Å": 1.39, "in_the_perfect_film": "O at 1.83, 1.83, 1.85 and 1.91 Å; nearest metal Zn at 2.87 Å", "moved_from_there_Å": 0.57, "s_electrons_gained_in_r²SCAN": 0.1, "initial-state_shift_in_r²SCAN_eV": -0.24, "of_which_the_change_from_the_perfect_film_eV": -0.03, "shift_with_the_hole_eV": {"r²SCAN": -0.76, "LAK": -0.78, "HSE06": -0.83}}, {"line": "Zn 2p of atom 28", "is": "a metal with a share of the trapped electrons", "neighbours": "O at 2.02, 2.02 and 2.08 Å; nearest metal Ga at 2.46 Å", "from_the_defect_Å": 1.74, "in_the_perfect_film": "O at 1.93, 1.94, 2.01 and 2.02 Å; nearest metal In at 3.07 Å", "moved_from_there_Å": 0.21, "s_electrons_gained_in_r²SCAN": 0.07, "initial-state_shift_in_r²SCAN_eV": 0.73, "of_which_the_change_from_the_perfect_film_eV": 0.7, "shift_with_the_hole_eV": {"r²SCAN": 0.12, "LAK": 0.1, "HSE06": 0.06}}], "other_atoms_within_4_Å": {"columns": "the atom (and its neighbours), its distance from the defect in Å, its initial-state shift in r²SCAN, and the change in that from the perfect film, in eV", "rows": ["Zn 29 (4 O) 1.85 0.74 0.51", "O 114 (Ga2Zn) 2.48 -0.53 -0.34", "Zn 67 (4 O, was 5 O) 2.54 0.08 0.19", "O 92 (GaZn3, was GaZn2) 2.59 0.02 0.36", "O 118 (GaZn3) 2.74 0.21 -0.09", "O 147 (Ga2Zn) 3.05 -0.40 -0.25", "O 93 (InGaZn2) 3.33 -0.02 -0.11", "O 129 (InZn3) 3.34 -0.22 0.07", "O 86 (InGaZn) 3.37 -0.16 -0.11", "Zn 51 (4 O) 3.46 -0.21 0.02", "O 103 (InGaZn2) 3.51 -0.12 -0.10", "In 3 (5 O) 3.54 -0.02 0.03", "O 79 (InZn3) 3.61 -0.19 0.07", "O 111 (Ga2Zn) 3.66 0.26 -0.21", "Ga 11 (4 O) 3.75 0.09 0.06", "O 126 (GaZn3) 3.90 0.09 -0.22", "Zn 30 (4 O) 3.98 0.00 -0.01"]}, "initial-state_shifts_in_r²SCAN_of_the_cell's_83_O": {"mean_change_from_the_perfect_film_of_the_12_within_4_Å_eV": -0.04, "greatest_eV": {"here": 1.07, "at_the_same_sites_in_the_perfect_film": 1.12}, "number_over_+0.8_eV": {"here": 1, "at_the_same_sites_in_the_perfect_film": 2}}, "mean_seconds_for_one_hole_on_16_vCPUs,_with_the_last_two_starting_from_r²SCAN's_orbitals": {"the start in PBEsol": 205, "r²SCAN": 271, "LAK": 367, "HSE06": 2338}, "run_times": ["r²SCAN ground state, with core levels and field gradients, in VASP, 2 runs (153 to 154 atoms): 443 to 549 s each on 16 vCPUs (AMD EPYC, Intel Xeon).", "single points with a core hole in r²SCAN, then LAK, then HSE06, in VASP, 3 runs (153 atoms): 3,015 to 3,461 s each on 16 vCPUs (AMD EPYC).", "LAK ground state, with core levels and field gradients, in VASP (153 atoms): 723 s on 16 vCPUs (AMD EPYC).", "HSE06 ground state, with core levels and field gradients, in VASP (153 atoms): 1,827 s on 16 vCPUs (AMD EPYC)."]}